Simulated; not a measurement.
{"material": "amorphous SiO₂/largely crystalline HfO₂ with an oxide layer of 75% Ta and 25% Ce", "family": "dipole layers between amorphous silica and largely crystalline hafnia", "design": {"dopant": "Ce", "codopant": "Ta", "share": 75}, "added_cations_1e14_per_cm2": {"Ce": 1.81, "Ta": 5.44}, "method": "Learned potentials made this structure. NEP89 quenched the two films, and PET-MAD relaxed them, and then, with every mass set to 25 u, melted the middle of the stack at 5000 K, held it at 3200 K for 4.5 ps, cooled it to 1400 K in 9 ps and then to 100 K, and relaxed it. r²SCAN in our DFT code at 500 eV (PAW, Γ point, dipole correction) then relaxed it for up to 12 steps, towards 0.12 eV/Å. Atoms tagged 0 stayed where the potentials put them, and those tagged 2 moved as one body. The undoped stacks' and crystalline oxides' values were calculated beforehand in our DFT code, with the same PAW files. A threshold shift is the vacuum step of a blank, which is the same stack with a layer of HfO₂, less this stack's.", "check_against_measurements": {"summary": "This method missed its check against measured shifts twice. At first, against the stack with no layer, only three of La, Al, Y, Mg and Sc had the right sign, where four were asked. The blank was brought in after that, and Ti, Ta, Sr and three lanthanides were tried, the last with Y standing in for them in the melt. Differences between layers were then 0.32 V off (root mean square), where 0.25 was allowed and predicting no change gives 0.44. Against the blank, ten of the 11 shifts were too negative, and two of the three measured as positive weren't reproduced. The most negative shift was about twice the largest reported for it, and for the four new elements with negative measured shifts, differences were no better than predicting none. So the check supports a large change's direction, and not its size. Most measured doses are unknown, and two values are inferred from abstracts. The other elements, and the gap, thickness and energy, are unchecked.", "properties": {"threshold shift": {"bar": "missed, with differences between layers 0.32 V off, where 0.25 was allowed and predicting no change gives 0.44, and two of three measured positive shifts not reproduced", "least_change_taken_as_resolved": "0.75 V"}}}, "limits": "There is no silicon channel, gate metal or fixed charge, and the layer was put at the interface by hand. The potentials have no explicit long-range electrostatics. PET-MAD's energies favour large dipoles more than r²SCAN's do, so it probably exaggerates differences between layers. The slab's free faces can set its gap. The melt's height is fixed by an assumed volume for each oxide, which the added thickness mostly repeats.", "zero_of_the_shifts": "The blank only adds HfO₂ to HfO₂, which should shift nothing, yet its vacuum step lies 0.26 ± 0.05 V from that of the stack with no layer, for an unknown cause. So the zero of these shifts is unsure by about that much, and those from the blank were mostly more negative than the measured ones.", "cells": 125, "threshold_shift_V": {"mean": -0.377, "standard_error": 0.063}, "added_thickness_angstrom": {"mean": 3.251, "standard_error": 0.025}, "slab_gap_r2SCAN_plus_HSE06_opening_eV": {"mean": 2.81, "standard_error": 0.058}, "energy_per_cation_from_crystalline_oxide_eV": {"mean": 0.268, "standard_error": 0.032}, "single_cells_shifts_V": [0.78, -1.04, -1.49, -0.24, -1.37, -0.74, -0.78, -0.01, -0.26, -0.42, -0.34, -1.11, -1.29, -1.45, -0.16, -0.67, -1.04, -1.09, 0.66, -0.12, -1.24, 0.22, -0.34, 0.24, -0.56, 0.28, 0.44, -0.18, -0.42, -0.7, -1.64, -0.43, -0.57, 0.78, 0.47, -0.96, -0.84, 0.05, 0.09, -0.78, 0.29, 0.23, -0.17, -1.18, 0.17, 0.1, -0.03, 0.55, 0.37, -0.8, -0.67, -0.69, 0.98, -0.95, -1.47, -0.19, -0.72, -1.27, 0.26, -0.74, 0.51, 0.04, -0.73, 0.29, 0.02, -0.71, -0.59, -1.19, 0.85, 1.38, -0.07, 0.73, -0.56, -1.47, -1.94, -1.17, 0.19, -0.22, 0.2, -0.2, -0.39, -0.84, -0.62, -0.58, -0.05, -0.38, -2.21, -1.43, 0.1, -0.26, -0.18, 0.45, 0.6, -0.57, 0.31, -0.97, -1.62, -0.66, -1.22, 0.38, -1.31, -0.28, -1.11, -0.71, 0.02, 0.55, 0.01, -0.68, -1.23, -0.86, -0.34, 0.66, 0.56, -0.19, -1.91, 0.15, -0.68, -0.79, -0.08, 0.5, -0.46, -0.25, 0.32, 0.87, -0.95], "report": "Means over 125 cells, each ± its standard error. Of its oxygens, 28% also bind Si and 48% Hf. Its depths have a standard deviation of 1.9 Å.\nTa: effective coordination number 5.0, with Ta–O bonds of 1.94 Å. Of its oxygens, 24% also bind Si and 56% Hf. Its depths have a standard deviation of 1.9 Å.\nAgainst the stack with no layer, Si–O–Si bridges change by −1.1 ± 0.2 a cell, and oxygens on just one Si by +2.3 ± 0.4. Against the blank, whose HfO₂ itself opens about two bridges, they change by +0.9 ± 0.2 and −1.8 ± 0.4.\nThickness added to the stack with no layer: +3.25 ± 0.03 Å. The melt was held 3.14 Å taller, by an assumed 43.3 Å³ for each added cation with its oxygen, so this thickness mostly repeats an input.\nGap of the whole slab: 2.81 ± 0.06 eV, against 5.09 in the blank. It is r²SCAN's mean of 1.36 eV, plus the 1.45 eV that HSE06 adds in 4 of the cells.\nIn r²SCAN the highest filled state lies 94% on O, with 44% in the two unmelted outer layers. In r²SCAN the lowest empty state lies 96% on Ce, with 0% in the two unmelted outer layers. A state's shares are as our DFT code divides it among the atoms, and another division would give other shares.\nEnergy to take in a cation from CeO₂ (space group 225, relaxed in r²SCAN in VASP) and Ta₂O₅ (space group 15, relaxed in r²SCAN in VASP): +0.27 ± 0.03 eV. It includes what the fast quench leaves in the glass.\nr²SCAN's root mean square force on the melted atoms was 0.24 eV/Å before it relaxed them. The largest force left in a cell has a median of 0.11 eV/Å, and is at most 1.74.", "run_times": ["melt and quench of 2 cells with the learned potential PET-MAD, 64 runs (171 atoms): 2,213 to 5,624 s each on 4 vCPUs (AMD EPYC, Intel Xeon).", "r²SCAN relaxation in our DFT code, 128 runs (171 atoms): 453 to 12,162 s each on 16 vCPUs (AMD EPYC, Intel Xeon).", "HSE06 single point in our DFT code, 4 runs (171 atoms): 829 to 1,451 s each on 16 vCPUs (Intel Xeon)."]}